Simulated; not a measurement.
{"formula": "Cs2GaBr5", "space_group": "I4mm", "property": "Bader charges", "method": {"name": "r²SCAN+rVV10, with Bader's analysis of the density", "program": "our DFT code", "known_error": "In our tests on over 100 crystals, our DFT code's and VASP's mean charges of an element differed by 0.01 e in the median, and by about 0.3 e at most, in perchlorates, where our DFT code's match a calculation with all the electrons."}, "notes": ["Sites are numbered by element in the order of the structure's list, and are given only where an element's atoms differ by 0.05 e or more.", "A Bader charge is not an oxidation state: in a salt it's usually smaller, and in an alloy it also counts how the atoms share the space.", "Our own script averages the atoms' charges, and gives any maximum of the density on a bond between two like atoms of a non-metal or metalloid to those atoms.", "The remaining notes are on the crystal's structure and ground state.", "The gap of a halide in r²SCAN+rVV10 is typically 25 to 35% too narrow, by our tests."], "structure": {"cell": {"a": 7.745, "c": 10.122}, "sites": [["Cs", "4b", 0, 0.5, 0], ["Ga", "2a", 0, 0, 0.2018], ["Br", "2a", 0, 0, 0.9684], ["Br", "8c", 0.2233, 0.2233, 0.2534]], "relaxed_in": "r²SCAN+rVV10", "starting_structure": "a calculated one from the Alexandria database"}, "values": {"mean_charges_e": {"Cs": 0.86, "Ga": 1.41, "Br": -0.62}, "charges_of_unlike_sites_e": {"Br1": -0.58, "Br2": -0.64}, "mean_basin_volumes_Å3": {"Cs": 38.3, "Ga": 12.1, "Br": 38.6}}, "ground_state": {"method": "r²SCAN+rVV10", "program": "our DFT code", "energy_above_hull_meV_per_atom": 52, "magnetic_order": "none"}, "notes_on_the_results": {"notes": ["The basins leave out 7% of the cell, where the density is under 0.001 electrons per bohr³."]}, "run_times": {"this_property": ["Our DFT code, r²SCAN+rVV10 single point with Bader charges (8 atoms, 5×5×5 k-mesh): 35 s on 4 vCPUs (Intel Xeon)."]}}